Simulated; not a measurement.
{"formula": "PbCd3(CO3)4", "space_group": "R32", "property": "Bader charges", "method": {"name": "r²SCAN, with Bader's analysis of the density", "program": "our DFT code", "known_error": "In our tests on over 100 crystals, our DFT code's and VASP's mean charges of an element differed by 0.01 e in the median, and by about 0.3 e at most, in perchlorates, where our DFT code's match a calculation with all the electrons."}, "notes": ["A Bader charge is not an oxidation state: in a salt it's usually smaller, and in an alloy it also counts how the atoms share the space.", "Our own script averages the atoms' charges, and gives any maximum of the density on a bond between two like atoms of a non-metal or metalloid to those atoms.", "The values leave out spin–orbit coupling.", "The remaining notes are on the crystal's structure and ground state.", "The gap in r²SCAN is typically 20 to 30% too narrow, by our tests.", "With spin–orbit coupling a gap in r²SCAN is usually too narrow, so it needn't be nearer the real one than the gap without."], "values": {"mean_charges_e": {"Pb": 1.55, "Cd": 1.46, "C": 2.37, "O": -1.28}, "mean_basin_volumes_Å3": {"Pb": 21.2, "Cd": 14.7, "C": 3.2, "O": 14.3}}, "structure": {"cell": {"a": 10.088, "c": 8.502}, "sites": [["Pb", "3a", 0, 0, 0], ["Cd", "9d", 0.5307, 0, 0], ["C", "3b", 0, 0, 0.5], ["C", "9e", 0.4669, 0, 0.5], ["O", "9e", 0.5946, 0, 0.5], ["O", "9e", 0.8724, 0, 0.5], ["O", "18f", 0.0075, 0.2058, 0.8208]], "relaxed_in": "r²SCAN", "starting_structure": "a calculated one from the Alexandria database"}, "ground_state": {"method": "r²SCAN", "program": "our DFT code", "energy_above_hull_meV_per_atom": 23, "magnetic_order": "none"}, "run_times": {"this_property": ["Our DFT code, r²SCAN single point with Bader charges (20 atoms, 160 k-points): 54 s on 4 vCPUs (Intel Xeon)."]}}